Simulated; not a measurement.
{"formula": "SrBi2Nb2O9", "space_group": "Cmc2_1", "property": "relaxed structure and ground state", "method": {"name": "r²SCANh", "program": "dft", "in_general": "The crystal is relaxed with density functional theory in a plane-wave PAW code, using r²SCANh, a hybrid of r²SCAN with a tenth of exact exchange, with spin. DFT starts from a learned potential's guess (PET-MAD or PET-OMat) where that lies near the starting structure, and from the starting structure too where the guess goes far. A few collinear magnetic orders are tried wherever a moment survives, and the relaxation keeps the starting symmetry unless such an order lowers it. All this is at 0 K, for perfectly ordered crystals, without zero-point energy, spin–orbit coupling, a Hubbard U or long-range dispersion forces. Here r²SCAN relaxes each crystal first and searches its magnetic orders. r²SCANh then relaxes it again on a coarser k-mesh, and its energy is corrected to the usual mesh by the change that r²SCAN shows between the two. That leaves an error of about 2 meV per atom in an insulator, and up to 20 in a metal. Where both functionals give a crystal no moments and a gap of over 0.15 eV, and r²SCAN shows that the coarser mesh displaces its structure, that is corrected in the same way.", "caveats": ["Spin–orbit coupling, which is left out, may narrow this gap. In our tests on 266 insulators with bismuth, pooled over methods from PBE and r²SCAN to hybrids and G₀W₀, it took 0.45 eV off the gap in the median, and up to 1.7."]}, "values": {"volume_Å3_per_atom": 13.81, "density_g_per_cm3": 7.18, "formation_energy_eV_per_atom": -2.488, "band_gap_eV": 3.57, "least_direct_gap_eV": 3.57, "magnetic_order": "none"}, "structure": {"cell": {"a": 24.929, "b": 5.559, "c": 5.58}, "sites": [["Sr", "4a", 0, 0.2504, 0], ["Bi", "8b", 0.1998, 0.2192, 0.0825], ["Nb", "8b", 0.0834, 0.2502, 0.4979], ["O", "4a", 0, 0.2953, 0.465], ["O", "8b", 0.0677, 0.0174, 0.7376], ["O", "8b", 0.0842, 0.4775, 0.2018], ["O", "8b", 0.1566, 0.1853, 0.4618], ["O", "8b", 0.2505, 0.4771, 0.2835]], "relaxed_in": "r²SCANh", "starting_structure": "a calculated one from the Materials Project", "before_relaxation": {"space_group": "Cmc2_1", "cell": {"a": 25.405, "b": 5.648, "c": 5.688}, "sites": [["Sr", "4a", 0, 0.2484, 0], ["Bi", "8b", 0.2003, 0.2138, 0.0822], ["Nb", "8b", 0.0827, 0.2513, 0.4919], ["O", "4a", 0, 0.3065, 0.4506], ["O", "8b", 0.0653, 0.0242, 0.7326], ["O", "8b", 0.0863, 0.471, 0.1856], ["O", "8b", 0.1551, 0.1689, 0.4544], ["O", "8b", 0.2493, 0.4784, 0.291]]}}, "notes_on_the_results": {"notes": ["Relaxed SrBi₂Nb₂O₉: space group Cmc2_1, 28 atoms in the primitive cell, 13.81 Å³ per atom, 7.18 g/cm³", "Neighbours: Sr has 12 O at 2.53 to 3.08 Å [SrO₁₂ cuboctahedron]. Bi has 6 O at 2.15 to 2.69 Å. Nb has 6 O at 1.87 to 2.12 Å [NbO₆ octahedron, uneven bonds, angles 81 to 102°]. O1 has 2 Nb at 2.10 Å (163° apart) and 4 Sr (2 at 2.53 to 2.61 and 2 at 3.00 to 3.04 Å). O2 has 2 Nb at 1.90 and 2.12 Å (157° apart) and 2 Sr at 2.58 and 2.61 Å. O3 has 2 Nb at 1.89 and 2.08 Å (164° apart) and 2 Sr at 2.70 and 3.08 Å. O4 has 1 Nb at 1.87 Å and 2 Bi at 2.38 and 2.58 Å. O5 has 4 Bi (3 at 2.15 to 2.35 and 1 at 2.69 Å). The shortest Sr–Nb distance is 3.47 Å, Bi–Bi 3.70 Å, Bi–Nb 3.72 Å, Sr–Sr 3.94 Å and Nb–Nb 3.94 Å.", "Formation energy: −2.488 eV per atom, from fcc Sr (space group Fm-3m, ferromagnetic in the lowest state that our search found in r²SCANh, unlike the real metal; the moments lower it by about 15 meV per atom), rhombohedral Bi (space group R-3m), bcc Nb (space group Im-3m) and O₂ molecules.", "Magnetism: no moments.", "r²SCAN had relaxed the crystal to 13.90 Å³ per atom.", "Band gap (r²SCANh): 3.57 eV, direct, at the zone-boundary point k = (1, 0, 0). Spin–orbit coupling, which is left out, may narrow this gap. In our tests on 266 insulators with bismuth, pooled over methods from PBE and r²SCAN to hybrids and G₀W₀, it took 0.45 eV off the gap in the median, and up to 1.7. On this structure r²SCAN's gap is 2.84 eV, and direct. Here k is in the reciprocal axes of the conventional cell."]}, "run_times": {"this_calculation": ["The learned potential PET-MAD, first guess at the structure, which DFT may not use (28 atoms): 14 s on 4 vCPUs (AMD EPYC).", "r²SCAN single point, 2 runs (28 atoms): 12 s (20 k-points) and 30 s (36 k-points, spin-polarised) on 4 vCPUs (AMD EPYC).", "r²SCAN single point, 2 runs (28 atoms, 100 k-points): 14 to 50 s each on 16 vCPUs.", "r²SCAN relaxation (28 atoms, 36 k-points, 8 steps): 29 s on 16 vCPUs (AMD EPYC).", "r²SCANh relaxation (28 atoms, 20 k-points, 8 steps): 88 s on 16 vCPUs (AMD EPYC).", "r²SCAN single point with band energies (28 atoms, 36 k-points, bands at 43 k-points): 26 s on 16 vCPUs (AMD EPYC).", "r²SCAN single point with band energies (28 atoms, 36 k-points, bands at 10 k-points): 21 s on 4 vCPUs (AMD EPYC).", "r²SCANh single point (28 atoms, 36 k-points): 39 s on 16 vCPUs (AMD EPYC).", "Together these used 71 vCPU-minutes."]}}